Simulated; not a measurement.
{"formula": "La3MoO6", "space_group": "R-3", "property": "effective masses", "method": {"name": "r²SCAN+U without spin–orbit coupling or phonons, as the bare bands' conductivity masses, averaged over each edge's carriers at 300 K", "program": "The DFT code and BoltzTraP2 26.3.1"}, "notes": ["A carrier's mass is the harmonic mean over directions.", "The distance to the next band is the least at one k-point, among the states within 0.1 eV of the edge.", "The masses are averaged over magnetic domains.", "The moments are held in their order, which a real crystal may have lost at 300 K. Another order, even of nearly the same energy, can halve or double a heavy mass.", "These masses can depend strongly on the U, and with the same U two codes differed by a quarter in one of our tests. Real carriers in such a crystal may hop as small polarons, which are left out.", "The remaining notes are on the crystal's structure and ground state.", "The gap in r²SCAN+U may be too narrow, but a U on Mo or W can also open a gap in a crystal that is really a metal.", "r²SCAN+U can choose the wrong magnetic order, or give one to a crystal that really has none."], "caution": "Some of these results are doubtful; see the notes after them.", "values": {"electron_mass_mₑ": 2.9, "electron_masses_by_direction_mₑ": {"in the ab plane": 2.8, "along c": 3.0}, "electron_density_of_states_mass_mₑ": 4.2, "effective_density_of_conduction_states_at_300_K_per_cm3": 2.1e+20, "distance_to_the_next_conduction_band_of_its_spin_eV": 0.01, "hole_mass_mₑ": 8.9, "hole_masses_by_direction_mₑ": {"in the ab plane": 9.2, "along c": 8.3}, "hole_density_of_states_mass_mₑ": 6.8, "effective_density_of_valence_states_at_300_K_per_cm3": 4.4e+20, "distance_to_the_next_valence_band_of_its_spin_eV": 0.03}, "structure": {"cell": {"a": 10.097, "c": 11.227}, "sites": [["La", "18f", 0.0416, 0.2667, 0.2002], ["Mo", "3a", 0, 0, 0], ["Mo", "3b", 0, 0, 0.5], ["O", "18f", 0.0279, 0.185, 0.888], ["O", "18f", 0.0324, 0.2049, 0.4051]], "relaxed_in": "r²SCAN+U (U = 2.7 eV on Mo)", "starting_structure": "a calculated one from the Alexandria database"}, "ground_state": {"method": "r²SCAN+U", "program": "dft", "energy_above_hull_meV_per_atom": 45, "magnetic_order": "antiferromagnetic", "kind_of_order_is_decided_in_this_method": false}, "notes_on_the_results": {"notes": ["The magnetic cell is twice as large as the crystal's primitive cell. That folds the bands, so the next band can be the same one, brought from another wavevector.", "The remaining notes are on the crystal's structure and ground state.", "The magnetic order is undecided, since the lowest states are too close to rank with confidence."], "on_the_method": {"known_error": "We have no test on magnets or on bands as narrow as its holes', whose masses depend strongly on the functional and the U, and whose real carriers often hop as small polarons."}}, "run_times": {"this_property": ["r²SCAN+U single point with band energies, 3 runs (40 atoms, 64 k-points, spin-polarised): from 3.0 min (bands at 42 k-points) to 6.3 min (bands at 277 k-points) on 16 vCPUs (AMD EPYC), summing to 15 min.", "r²SCAN+U single point with band energies, 4 runs (40 atoms, 64 k-points, bands at 160 k-points, spin-polarised): 3.6 to 3.9 min each on 32 vCPUs (AMD EPYC), summing to 15 min.", "BoltzTraP2, band interpolation and Boltzmann transport (40 atoms, 20 bands, 557 irreducible k-points): 6 s on 4 vCPUs (Intel Xeon).", "Together these used 12 vCPU-hours."]}}